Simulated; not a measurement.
{"formula": "K3FeF6", "space_group": "Fm-3m", "property": "electric field gradients and quadrupole couplings", "method": {"name": "r²SCAN+U (U = 2.5 eV on Fe)", "program": "dft", "known_error": "In our tests on 74 crystals, none a known magnet or with a U, 83 quadrupole couplings lay typically 10% from the measured ones, but small ones can be far off, and in four salts with nearly degenerate d orbitals Fe's Mössbauer splittings were mostly 1.6 to 3 times too large."}, "notes": ["The gradients are for atoms at rest. Vzz is the tensor's principal value of largest size. A site's number counts its element's sites in the structure's order.", "The gradients are those of the magnetic state, whose order, uneven filling of the orbitals or slight distortion can give a site a gradient or an asymmetry that the structure's symmetry forbids. Where it makes a site's atoms differ, the largest is given.", "The remaining notes are on the crystal's structure and ground state.", "In our tests on five chlorides and bromides, the gap in r²SCAN with a U was up to 1.5 eV too narrow. We have tested no fluoride, whose gap may be several eV too narrow.", "r²SCAN+U can choose the wrong magnetic order, or give one to a crystal that really has none."], "caution": "The crystal's structure or ground state is in some doubt; see the notes after the results.", "values": {"sites": {"K1": {"Vzz_1e21_V_per_m2": 0.0}, "K2": {"Vzz_1e21_V_per_m2": 0.0}, "Fe": {"Vzz_1e21_V_per_m2": 0.0}, "F": {"Vzz_1e21_V_per_m2": 4.64, "asymmetry": 0.0, "Vzz_axis": "along ⟨100⟩ (towards a neighbouring Fe)"}}}, "structure": {"cell": {"a": 8.787}, "sites": [["K", "4a", 0, 0, 0], ["K", "8c", 0.25, 0.25, 0.25], ["Fe", "4b", 0.5, 0.5, 0.5], ["F", "24e", 0.28, 0, 0]], "relaxed_in": "r²SCAN+U (U = 2.5 eV on Fe)", "starting_structure": "a calculated one from the Materials Cloud three-dimensional crystals database, as copied in the data set Massive Atomic Diversity"}, "ground_state": {"method": "r²SCAN+U", "program": "dft", "energy_above_hull_meV_per_atom": 34, "magnetic_order": "antiferromagnetic", "kind_of_order_is_decided_in_this_method": false}, "notes_on_the_results": {"notes": ["Among the atoms of F, Vzz lies along 3 different directions.", "By Löwdin's projections, F's p orbital along the axis of Vzz holds 1.87 electrons, and the two across it 1.95 each on average. These counts move charge from anions to cations, so they compare only between sites with like neighbours, and to about 0.03 electron. In our tests an imbalance of under 0.2 electron followed the gradient poorly.", "The remaining notes are on the crystal's structure and ground state.", "The crystal lies 34 meV per atom above another structure of this formula, one built by analogy with a form of Na₃FeF₆, in space group P2_1/c.", "The magnetic order is undecided, since the lowest states are too close to rank with confidence.", "The gap depends on the order: in r²SCAN+U and on the same k-points, another state, with a net moment of 5.0 μB per formula unit, has a gap that is 0.13 eV narrower."]}, "run_times": {"this_property": ["r²SCAN+U single point with electric field gradients (20 atoms, 108 k-points, spin-polarised): 10 s on 16 vCPUs (AMD EPYC).", "r²SCAN+U single point (20 atoms, 108 k-points, spin-polarised): 13 s on 16 vCPUs (AMD EPYC).", "Together these used 6.1 vCPU-minutes."]}}